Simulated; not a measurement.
{"formula": "AuSn4", "space_group": "Ccce", "property": "surface energy and work function", "of": {"face": "(0 1 0)", "termination": "2 Sn, with Au at 1.55 Å beneath it as cut"}, "method": {"name": "r²SCAN on a slab", "program": "dft", "known_error": "In our r²SCAN tests, work functions were 0.2 eV too low on average and up to 0.7 (37 faces of 16 crystals), and five elements' mean surface energies within 21% of measurement; compounds' are untested."}, "notes": ["The surface stress is rough: in our test on one face of a metal, it went from 0.8 to 1.9 N/m with the mesh and the thickness.", "The cut breaks 9.3 Sn–Sn (3.05 Å) bonds per nm², for the two new faces together.", "The slab is bare and stoichiometric. A learned potential (PET-OMat) chose its cut and starting positions, from which r²SCAN relaxed it. A reconstruction may have been missed, and no other thickness was tried.", "The values leave out spin–orbit coupling.", "The remaining notes are on the crystal's structure and ground state.", "r²SCAN puts grey tin, the reference for Sn, about 0.1 eV per atom too far below white tin, the metal (against the real difference in Mehl et al., arXiv:2010.07168). So a metal's formation energy can be about 0.1 eV too high for each Sn atom, as our fit to measured intermetallics also finds, with a wide scatter. That changes its energy above the hull only where elemental Sn is a competing phase."], "values": {"surface_energy_J_per_m2": 0.42, "work_function_eV": 4.05, "tensile_surface_stress_averaged_over_directions_N_per_m": -0.9, "outer_atoms_move_out_from_slab_middle_A": {"Sn": -0.12}}, "structure": {"origin_choice": 2, "cell": {"a": 6.574, "b": 11.859, "c": 6.538}, "sites": [["Au", "4a", 0, 0.25, 0.25], ["Sn", "16i", 0.1649, 0.1194, 0.5851]], "relaxed_in": "r²SCAN", "starting_structure": "a measured one from the Crystallography Open Database", "slab": {"atoms": 30, "thickness_A": 17.8, "surface_cell": {"a": 6.57, "b": 6.54, "gamma": 90.0}}}, "ground_state": {"method": "r²SCAN", "program": "dft", "energy_above_hull_meV_per_atom": 80, "magnetic_order": "none"}, "notes_on_the_results": {"notes": ["The remaining notes are on the crystal's structure and ground state.", "The crystal's relaxation began in space group Aea2 with 10 atoms in the primitive cell, and ended within 0.03 Å of the higher symmetry of space group Ccce."]}, "run_times": {"this_property": ["The learned potential PET-OMat, first guess at the structure, which DFT may not use (10 atoms): 9 s on 4 vCPUs (Intel Xeon).", "The learned potential PET-OMat, screening and relaxations of candidate slabs, 3 runs (at most 112 atoms): from 63 s (1 face) to 6.1 min (14 faces) on 16 vCPUs, summing to 8.2 min.", "r²SCAN relaxation in a fixed cell, 3 runs (36 k-points, cell with vacuum): from 2.1 min (20 atoms, 4 steps) to 5.5 min (30 atoms, 11 steps) on 16 vCPUs (AMD EPYC), summing to 11 min.", "r²SCAN single point, 6 runs: from 16 s (10 atoms, 864 k-points) to 57 s (30 atoms, 72 k-points, cell with vacuum) on 16 vCPUs (AMD EPYC), summing to 3.5 min.", "Together these used 6.0 vCPU-hours.", "These runs were for 3 cuts of its faces together."]}}